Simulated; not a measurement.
{"molecule": "BH2(CF3)", "what": "The cross section and rate for the ionisation of (trifluoromethyl)borane by electrons, with its polarisability, in the gas", "formula": "CH2BF3", "ligands": {"CF3": "trifluoromethyl"}, "about": "Each species is calculated as one molecule in vacuum, in its lowest form found. Molecules are chosen to fill series, and some have never been made.", "series": ["The ions of MH2(CF3), in the gas", "The ions of BH2X, in the gas", "The ions of BH₃₋ₙ(CF3)ₙ, in the gas"], "method": {"structure": "The lowest form found of the neutral, a singlet, from starts that the learned potential OrbMol-v2 proposed. It was relaxed in ωB97X-D3(BJ), in PySCF.", "cross_section": "The binary-encounter-Bethe (BEB) model of Kim and Rudd (Phys. Rev. A 50, 3954), a formula with no fitted constant, on the binding and kinetic energies of Hartree–Fock orbitals from PySCF 2.15.1. Those are in def2-TZVP. The level with the largest share (98%) of the orbital that ωB97X-D3(BJ)'s ion lacks is moved to ωB97M-V's vertical ionisation energy, as is any that lies above that, and the others keep Hartree–Fock's energies, which are often too deep. The rates depend strongly on those levels, so they're rougher than the peak. It's the total over all the ions that a collision gives, but leaves out excitation followed by autoionisation. Orbitals of like energies are listed together.", "on_G₀W₀'s_levels": "The same sum, on ωB97X-D3(BJ)'s orbitals in that basis, with their binding energies from PySCF's G₀W₀ (density-fitted, by analytic continuation), and with no level moved. Each estimates a band of the photoelectron spectrum, without spin–orbit coupling, though beyond about 20 eV a real band often breaks up into satellites. Levels that DFT puts deeper than 40 eV only keep DFT's energies, and are marked so. A level's make-up is Löwdin's, in the free atoms' orbitals.", "dipole_and_polarisability": "ωB97M-V without its VV10 term, in PySCF, with all electrons in x2c-TZVPPall and diffuse functions. The polarisability is the electronic part alone, from the dipole in small static fields."}, "checks_against_measurements": ["On 13 measured peak cross sections of main-group molecules (etchants, CO2 and halides of Si, Ga, Ge and Sn), BEB on Hartree–Fock's levels is off by a mean of 1.54 Å² (20.6%), and it misses the limits that were set beforehand (20% in values, 50% in their differences, and 85% of those with the right sign). Its mean signed error is -9.8%, and its largest is 3.71 Å². Its differences between related molecules are 38% off, and 10 of the 11 that are clearly not zero have the right sign. On those 13, BEB on G₀W₀'s levels is off by 22.7%, and misses the limits too. On 7 more (alcohols, oxides of nitrogen and C2H2), which are too few to judge, the two are off by 12.5% and 20.6%, or 16.1% and 19.5% with a rough value for SiMe4.", "The rates, and the cross sections away from the peak, aren't checked.", "On 240 measured photoelectron bands up to 20 eV, of 50 small closed-shell molecules with no metal (matched in order), G₀W₀ is off by a mean of 0.24 eV (1.6%) and at most 1.0 eV, which passes the limit of 3% that was set beforehand. On 58 measured first bands of closed shells, many with heavy atoms, G₀W₀ is off by a mean of 0.15 eV (1.3%) and at most 0.5 eV, which passes the limit of 3% that was set beforehand. Radicals' aren't checked.", "On 16 measured polarisabilities (of hydrides, halides, three metallocenes and OsO4), ωB97M-V is off by a mean of 0.31 Å³ (3.6%), which passes the limit of 6% that was set beforehand, as do its trends. It had no case like this one, so this counts as unchecked."], "vertical_ionisation_energy_eV": {"ωB97M-V": 12.9, "PBE0-D3(BJ)": 12.7, "r²SCAN-D4": 12.39, "B2GP-PLYP-D3(BJ)": 13.0, "CCSD(T)": 13.17}, "Hartree–Fock_orbitals_[binding_eV,kinetic_eV,electrons]": [[14.3, 55.9, 2, "moved to the ionisation energy"], [14.7, 23.2, 2], [17.6, 94.3, 2], [18.0, 90.4, 4], [18.7, 44.9, 2], [19.2, 84.4, 4], [22.1, 75.1, 4], [22.9, 56.7, 2], [26.6, 73.2, 2], [44.3, 105.3, 4], [46.7, 91.7, 2], [208.4, 296.7, 2], [312.5, 436.5, 2], [716.6, 1013.4, 6]], "BEB_cross_section_Å²": {"15 eV": 0.123, "20 eV": 0.831, "30 eV": 2.86, "50 eV": 5.16, "70 eV": 6.1, "100 eV": 6.49, "200 eV": 5.86, "500 eV": 3.83, "1000 eV": 2.43}, "its_peak": {"eV": 108, "Å²": 6.5}, "BEB_rate_coefficient_for_Maxwellian_electrons_m³_per_s": {"kT = 2 eV": {"value": 2.2e-17, "with_the_methods'_highest_and_lowest_ionisation_energies": [2e-17, 2.7e-17]}, "kT = 3 eV": {"value": 3.2e-16, "with_the_methods'_highest_and_lowest_ionisation_energies": [3e-16, 3.6e-16]}, "kT = 5 eV": {"value": 3.4e-15, "with_the_methods'_highest_and_lowest_ionisation_energies": [3.3e-15, 3.6e-15]}, "kT = 10 eV": {"value": 2.7e-14, "with_the_methods'_highest_and_lowest_ionisation_energies": [2.7e-14, 2.8e-14]}}, "on_G₀W₀'s_levels": {"G₀W₀_levels_[binding_eV,kinetic_eV,electrons,make-up]": [[13.3, 64.1, 2, "46% F 2p, 23% B 2p"], [14.2, 30.8, 2, "44% H 1s, 36% B 2p"], [15.3, 96.2, 2, "100% F 2p"], [15.9, 88.1, 4, "94% F 2p"], [16.9, 84.8, 4, "99% F 2p"], [17.3, 43.3, 2, "34% H 1s, 30% F 2p"], [20.2, 76.5, 4, "74% F 2p"], [20.8, 53.0, 2, "43% F 2p, 29% C 2p"], [23.9, 75.6, 2, "44% F 2p, 22% C 2s"], [38.1, 105.8, 4, "82% F 2s"], [40.7, 90.0, 2, "68% F 2s"], [187.9, 296.2, 2, "99% B 1s", "DFT's"], [286.0, 435.9, 2, "100% C 1s", "DFT's"], [674.7, 1012.8, 6, "100% F 1s", "DFT's"]], "BEB_cross_section_Å²": {"15 eV": 0.12, "20 eV": 1.13, "30 eV": 3.51, "50 eV": 6.02, "70 eV": 7.01, "100 eV": 7.4, "200 eV": 6.61, "500 eV": 4.29, "1000 eV": 2.71}, "its_peak": {"eV": 104, "Å²": 7.4}, "BEB_rate_coefficient_for_Maxwellian_electrons_m³_per_s": {"kT = 2 eV": 2.5e-17, "kT = 3 eV": 3.9e-16, "kT = 5 eV": 4.3e-15, "kT = 10 eV": 3.3e-14}, "agreement": "Its first level, at 13.28 eV, is 3% above ωB97M-V's vertical ionisation energy. Its peak is 14% above that on Hartree–Fock's levels, and its rate at kT = 3 eV is 25% above theirs."}, "in_ωB97M-V": {"dipole_moment_D": 1.96, "mean_polarisability_Å³": 4.6}, "atoms_in_ωB97X-D3(BJ)_Å": "B 0.000 0.000 0.000; H -0.748 -0.691 0.612; H -0.334 0.673 -0.921; F 2.106 -1.046 -0.335; C 1.555 -0.034 0.392; F 1.801 -0.299 1.691; F 2.237 1.088 0.091", "run_times": ["ωB97X-D3(BJ) relaxations of a neutral species, with its vibrations, and its single points in four functionals and with spin–orbit coupling, and its ions at that structure, its Hartree–Fock orbitals and its dipole in small fields, in PySCF (7 atoms): 297 s on 4 vCPUs (AMD EPYC).", "ωB97X-D3(BJ) single points of a neutral and its cation, with the neutral's Hartree–Fock orbitals and G0W0 levels, in PySCF (7 atoms): 22 s on 4 vCPUs (AMD EPYC)."]}